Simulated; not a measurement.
{"formula": "Ba2GdInTe5", "space_group": "Cmc2_1", "property": "relaxed structure and ground state", "method": {"name": "revPBE+D3", "program": "dft", "in_general": "The crystal is relaxed with density functional theory in a plane-wave PAW code, using revPBE+D3, with spin. That is revPBE, a GGA functional, with the D3(BJ) correction for dispersion forces. DFT starts from a learned potential's guess (PET-MAD or PET-OMat) where that lies near the starting structure, and from the starting structure too where the guess goes far. A few collinear magnetic orders are tried wherever a moment survives, and the relaxation keeps the starting symmetry unless such an order lowers it. All this is at 0 K, for perfectly ordered crystals, without zero-point energy, spin–orbit coupling or a Hubbard U.", "caveats": ["Spin–orbit coupling, which is left out, may narrow this gap. In our tests on 257 tellurides, pooled over methods from PBE and r²SCAN to hybrids and G₀W₀, it took 0.2 eV off the gap in the median, and up to 0.6."]}, "structure": {"cell": {"a": 4.526, "b": 19.91, "c": 13.969}, "sites": [["Ba", "4a", 0, 0.1196, 0], ["Ba", "4a", 0, 0.1292, 0.3662], ["Gd", "4a", 0, 0.208, 0.6674], ["In", "4a", 0, 0.4454, 0.2488], ["Te", "4a", 0, 0.0467, 0.6283], ["Te", "4a", 0, 0.2937, 0.0205], ["Te", "4a", 0, 0.3088, 0.3236], ["Te", "4a", 0, 0.359, 0.6814], ["Te", "4a", 0, 0.495, 0.9263]], "relaxed_in": "revPBE+D3", "starting_structure": "a measured one from the Crystallography Open Database", "before_relaxation": {"space_group": "Cmc2_1", "cell": {"a": 4.501, "b": 20.064, "c": 14.078}, "sites": [["Ba", "4a", 0, 0.1191, 0], ["Ba", "4a", 0, 0.1308, 0.3674], ["Gd", "4a", 0, 0.2091, 0.6648], ["In", "4a", 0, 0.4442, 0.2483], ["Te", "4a", 0, 0.0499, 0.631], ["Te", "4a", 0, 0.292, 0.0218], ["Te", "4a", 0, 0.3097, 0.3166], ["Te", "4a", 0, 0.3562, 0.6818], ["Te", "4a", 0, 0.4959, 0.9207]]}}, "values": {"volume_Å3_per_atom": 34.96, "density_g_per_cm3": 6.25, "formation_energy_eV_per_atom": -1.313, "band_gap_eV": 0.72, "least_direct_gap_eV": 0.72, "magnetic_order": "antiferromagnetic", "net_spin_moment_μB_per_formula_unit": 0.0, "largest_atomic_spin_moment_μB": 6.91}, "measured": ["The calculation began from the structure of COD 4330903 (Yin et al., Inorganic Chemistry, 2012, doi:10.1021/ic301655e)."], "notes_on_the_results": {"notes": ["Relaxed Ba₂GdInTe₅: space group Cmc2_1, 18 atoms in the primitive cell, 34.96 Å³ per atom, 6.25 g/cm³", "Neighbours: Ba1 and Ba2 have 8 Te at 3.42 to 4.01 Å. Gd has 6 Te at 3.01 to 3.26 Å [GdTe₆ octahedron, angles 83 to 96°]. In has 4 Te (1 at 2.75, 2 at 2.82 and 1 at 2.91 Å) [InTe₄, with angles of 95, 105, 106 and 121°]. Te1 has 2 In at 2.82 Å (106° apart), 1 Gd at 3.26 Å and 2 Ba at 3.77 and 4.01 Å. Te2 has 2 Gd at 3.05 Å (96° apart) and 3 Ba at 3.48 Å. Te3 has 1 In at 2.91 Å, 2 Gd at 3.16 Å and 3 Ba (1 at 3.62 and 2 at 3.64 Å). Te4 has 1 Gd at 3.01 Å and 4 Ba (2 at 3.42 and 2 at 3.44 Å). Te5 has 1 In at 2.75 Å and 4 Ba (2 at 3.46 and 2 at 3.51 Å). The shortest Gd–In distance is 3.97 Å.", "Formation energy: −1.313 eV per atom, from bcc Ba (space group Im-3m), hcp Gd (space group P6_3/mmc, antiferromagnetic in revPBE+D3, unlike the real metal), fcc In (space group Fm-3m, not its usual form) and trigonal Te (space group P3_121).", "Magnetism: antiferromagnetic, with no net moment. Spins are opposed in all of the Gd–Gd pairs at 4.53 Å. The spins form (110) layers 1.8 to 2.6 Å apart, two up and two down. The moments within atomic spheres, whose radii are about 0.4 of each atom's shortest bond and so grow with it, are Gd ±6.91 μB.", "This is the lowest state found from seven collinear starts. On the structure relaxed from parallel spins, rougher runs with fewer k-points give the states these energies in meV per Gd, by the share of Gd–Gd pairs that are opposed: this order (all at 4.53 Å, half at 7.53 Å and half at 10.21 Å), −2.4; none at 4.53 Å, all at 7.53 Å and all at 10.21 Å, −0.4; none at 4.53 Å, all at 7.53 Å and none at 10.21 Å, −0.4; none at 4.53 Å, half at 7.53 Å and all at 10.21 Å, −0.3; parallel, 0. With the full k-points, and relaxed only where that promised a gain, this state lies 2.2 meV per Gd below parallel spins. Relaxing this order promised next to no gain, so its structure is the one to which the parallel start relaxed. The list leaves out further states, from −0.2 up.", "Band gap (revPBE+D3): 0.72 eV, direct. That is in the zone of the magnetic cell, which is twice as large as the crystal's primitive cell and folds its bands. Spin–orbit coupling, which is left out, may narrow this gap. In our tests on 257 tellurides, pooled over methods from PBE and r²SCAN to hybrids and G₀W₀, it took 0.2 eV off the gap in the median, and up to 0.6."]}, "run_times": {"this_calculation": ["The learned potential PET-OMat, first guess at the structure, which DFT may not use (18 atoms): 18 s on 4 vCPUs (AMD EPYC).", "revPBE+D3 single point, 7 runs (spin-polarised): from 22 s (18 atoms, 20 k-points, light settings) to 2.9 min (36 atoms, 10 k-points, light settings) on 4 vCPUs (AMD EPYC), summing to 9.1 min.", "revPBE+D3 single point, 6 runs (spin-polarised): from 16 s (36 atoms, 12 k-points, light settings) to 48 s (18 atoms, 81 k-points) on 16 vCPUs, summing to 3.3 min.", "revPBE+D3 relaxation (18 atoms, 40 k-points, spin-polarised, 8 steps): 1.9 min on 16 vCPUs (Intel Xeon).", "revPBE+D3 single point with band energies, 2 runs (36 atoms, 40 k-points, spin-polarised): 49 s (bands at 5 k-points) and 5.2 min (bands at 58 k-points) on 16 vCPUs.", "s-dftd3, D3 dispersion energies at several volumes (18 atoms): 2 s on 4 vCPUs (AMD EPYC).", "Together these used 3.6 vCPU-hours."]}}